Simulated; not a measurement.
{"formula": "InGa3O6", "space_group": "P-1", "property": "point defect", "of": {"defect": "Fe on Ga's site", "site": ["Ga", "2i", 0.4222, 0.6883, 0.8169]}, "method": {"name": "HSE06 supercell at one k-point, with the atoms held where r²SCAN left them after a search in PBEsol, and corrected for its size", "program": "VASP 6.6.1, with our DFT code for the band gap and the permittivities, and pydefect 0.10.1 for the correction", "known_error": "Twelve levels of V to Ni in five semiconductors, none an oxide or halide, lay 0.2 eV too near the valence band on average and up to 0.75."}, "notes": ["The remaining notes are on the crystal's structure and ground state.", "The gap in r²SCAN is typically 20 to 30% too narrow, by our tests."], "caution": "Some of these results are doubtful; see the notes after them.", "structure": {"cell": {"a": 6.289, "b": 6.498, "c": 6.677, "alpha": 72, "beta": 61.95, "gamma": 75.79}, "sites": [["In", "2i", 0.0768, 0.3118, 0.195], ["Ga", "2i", 0.1081, 0.1729, 0.7089], ["Ga", "2i", 0.4052, 0.8117, 0.2941], ["Ga", "2i", 0.4222, 0.6883, 0.8169], ["O", "2i", 0.0628, 0.6664, 0.0614], ["O", "2i", 0.1295, 0.9665, 0.2635], ["O", "2i", 0.2392, 0.3233, 0.4042], ["O", "2i", 0.3013, 0.6778, 0.6035], ["O", "2i", 0.3683, 0.0101, 0.7688], ["O", "2i", 0.4555, 0.3527, 0.9321]], "relaxed_in": "r²SCAN", "starting_structure": "an ordered model of a disordered alloy, made by putting other elements into a structure from the Materials Project or the Crystallography Open Database and relaxing it with the learned potential PET-OMat"}, "values": {"stable_charges": null, "transition_levels": null}, "ground_state": {"method": "r²SCAN", "program": "our DFT code", "energy_above_hull_meV_per_atom": 12, "magnetic_order": "none"}, "notes_on_the_results": {"notes": ["Charges from +3 to −3 were calculated, in a supercell of 80 atoms whose images lie 9.7 Å apart. There, at one mean-value k-point, away from Γ, VASP relaxed 35 defect structures with PBEsol, and then, with r²SCAN, the best at each charge that the defect held. A relaxation stops, often at its first step in the second functional, once it is predicted to gain under 4 meV more in the first or 8 meV in the second, and that gain is counted. One that runs out of steps may have up to 50 meV left. The size correction (after Kumagai and Oba) uses a static permittivity of 9.4 to 12.1 by axis. Of three sites it is on the one that is lowest at a charge of −1, by 1.42 and 1.43 eV in PBEsol. Its other charges were started only there, and on another site its levels may differ.", "VASP then ran HSE06 on four of the defect's structures and on the perfect cell, with the atoms held. Those are the states that were stable in r²SCAN or might become so, and the hybrid hasn't tested any other charge. The valence-band top is the perfect cell's highest level, moved by r²SCAN's step from its k-point to the true top, and the gap of 3.8 eV is HSE06's by our DFT code.", "Its levels in HSE06 aren't settled, since not every run finished soundly.", "Counting from the valence-band top, the study from r²SCAN's energies, in the same gap, has (+2/+1) at 0.80 eV; (+1/0) at 1.28 eV.", "These further numbers aren't settled. By HSE06's own states, at +1, 0 and −1, (+1/0) lies 0.52 eV above the valence-band top."]}, "run_times": {"this_property": ["Our DFT code, r²SCAN single point (20 atoms, 48 k-points): 10 s on 4 vCPUs (AMD EPYC).", "Our DFT code, HSE06 single point with band energies (20 atoms, 48 k-points, bands at 3 k-points): 2.9 min on 16 vCPUs (AMD EPYC).", "Our DFT code, r²SCAN single point with band energies (20 atoms, 100 k-points, bands at 4 k-points): 9 s on 16 vCPUs (AMD EPYC).", "Our DFT code, r²SCAN DFPT Γ-point phonons, permittivity and Born charges with their ground state (20 atoms, 80 k-points, 80-point k-mesh for the density and further k-points of its own for the field's response): 2.5 min on 16 vCPUs (AMD EPYC).", "pydefect, finite-size charge corrections, 37 runs: 2 to 3 s each on 4 vCPUs, summing to 91 s.", "Its runs, timed or not, include those on the perfect crystal, and the semilocal search for the defect's structures."]}}